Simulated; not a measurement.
{"formula": "GaAlN2", "space_group": "P-4m2", "property": "point defect", "of": {"defect": "Si on Ga's site"}, "method": {"name": "HSE06 supercell at one k-point, with the atoms held where r²SCAN left them after a search in PBEsol, and corrected for its size", "program": "VASP 6.6.1, with our DFT code for the band gap and the permittivities, and pydefect 0.10.1 for the correction"}, "notes": ["Charges from +1 to −1 were calculated, in a supercell of 72 atoms whose images lie 9.9 Å apart. There, at one mean-value k-point, away from Γ, VASP relaxed nine defect structures with PBEsol, and then, with r²SCAN, the best at each charge that the defect held. A relaxation stops, often at its first step in the second functional, once it is predicted to gain under 4 meV more in the first or 8 meV in the second, and that gain is counted. One that runs out of steps may have up to 50 meV left. The size correction (after Kumagai and Oba) uses a static permittivity of 8.8 to 8.9 by axis.", "Only the nearest neighbours are listed, so longer bonds may be left out.", "The remaining notes are on the crystal's structure and ground state.", "The gap in r²SCAN is typically 20 to 30% too narrow, by our tests."], "caution": "Some of these results are doubtful; see the notes after them.", "values": {"host_band_gap_eV": 4.17, "stable_charges": [1, 0], "transition_levels": [{"charges": "+1/0", "above_valence_band_eV": 4.12, "below_conduction_band_eV": 0.05, "kind": "shallow donor"}]}, "structure": {"cell": {"a": 3.139, "c": 4.423}, "sites": [["Ga", "1a", 0, 0, 0], ["Al", "1c", 0.5, 0.5, 0.5], ["N", "2g", 0, 0.5, 0.2609]], "relaxed_in": "r²SCAN", "starting_structure": "a calculated one from the Open Quantum Materials Database"}, "ground_state": {"method": "r²SCAN", "program": "our DFT code", "energy_above_hull_meV_per_atom": 16, "magnetic_order": "none"}, "notes_on_the_results": {"notes": ["VASP then ran HSE06 on two of the defect's structures and on the perfect cell, with the atoms held. Those are the states that were stable in r²SCAN or might become so, and the hybrid hasn't tested any other charge. The valence-band top is the perfect cell's highest level, moved by r²SCAN's step from its k-point to the true top, and the gap of 4.2 eV is HSE06's by our DFT code.", "As the Fermi level rises through the gap, the defect's charge goes from +1 to 0. (+1/0) is shallow: no deeper state of its electron was found, and a hydrogen-like model with a calculated band mass of 0.27 free-electron masses binds it by roughly 0.046 eV. No negative state was found to be stable in the gap.", "Counting from the valence-band top, the study from r²SCAN's energies, in the same gap, has (+1/0) shallow, about 0.046 eV from the conduction-band bottom by a hydrogen-like model.", "At a charge of +1, it has 4 N at 1.77 Å, where Ga had 4 N at 1.95 Å.", "In HSE06 some of the charge is in a band at a charge of 0, so that state is left out.", "These further numbers aren't settled. A state at a charge of 0 isn't counted, since some of the charge is in a band. If it is counted, then by HSE06's own states, at +1 and 0, (+1/0) lies 0.47 eV inside the conduction band. The energy of so spread an electron depends on the cell. At its one k-point, the perfect crystal's lowest empty level lies 0.93 eV above the conduction-band bottom, and the electron gains up to 0.17 eV by exchange with itself.", "A shallow level's depth isn't the hybrid's own, since the model takes its mass and permittivity from the study in r²SCAN. HSE06 often makes so wide a gap too narrow, by a few tenths of an eV or, in the widest, by over 2 eV, so levels may lie further from one edge or both than is given, and one just inside the true gap may be missed.", "The remaining notes are on the crystal's structure and ground state.", "Another structure of this formula, one from the Materials Project in space group P3m1, lies 8 meV per atom below the crystal."], "on_the_method": {"known_error": "Twenty donors' levels were 0.13 eV from measured ones on average, but the eight deeper than 0.1 eV were 0.3 off and the worst 1.2."}}, "run_times": {"this_property": ["Our DFT code, r²SCAN single point (4 atoms, 192 k-points): 4 s on 4 vCPUs (Intel Xeon).", "Our DFT code, HSE06 single point with band energies (4 atoms, 108 k-points, bands at 1 k-point): 6 s on 16 vCPUs (Intel Xeon).", "Our DFT code, r²SCAN single point with band energies (4 atoms, 567 k-points, bands at 4 k-points): 5 s on 4 vCPUs (Intel Xeon).", "Our DFT code, r²SCAN DFPT Γ-point phonons, permittivity and Born charges with their ground state (4 atoms, 192 k-points, further k-points of its own for the field's response): 11 s on 4 vCPUs (AMD EPYC).", "pydefect, finite-size charge corrections, 9 runs: 2 s each on 4 vCPUs, summing to 18 s.", "Its runs, timed or not, include those on the perfect crystal, and the semilocal search for the defect's structures."]}}